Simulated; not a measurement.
{"formula": "LaGaP", "space_group": "C2/m", "property": "relaxed structure and formation energy", "method": {"name": "r²SCAN+rVV10", "program": "dft"}, "notes": ["A learned potential took the relaxation's first steps, and DFT finished it. No distortion of lower symmetry was looked for, except any that an order of spins or orbitals brings, so the crystal may be unstable against one.", "The hull is built from a list of measured and predicted phases of these elements, in the same method. Most of those were relaxed by a learned potential and then loosely by DFT, which in a few left the potential's cell as it was.", "The states at the Fermi level are averaged over about 0.1 eV.", "Our list of phases has no other structure of this formula, so none was compared."], "values": {"formation_energy_eV_per_atom": -1.139, "energy_above_hull_meV_per_atom": 92, "cohesive_energy_eV_per_atom": 4.74, "band_gap_eV": 0.0, "states_at_fermi_level_per_eV_per_atom": 0.26, "unenhanced_sommerfeld_coefficient_mJ_per_K2_per_mol_of_atoms": 0.62, "density_g_per_cm3": 5.35, "volume_Å3_per_atom": 24.78, "magnetic_order": "none", "dimensions_of_bonding": 3, "is_polar": false, "nearest_neighbours_Å": {"Ga–P": 2.36, "La–P": 2.95}, "neighbours": {"La": "5 P (1 at 2.95, 3 at 2.98 and 1 at 3.00 Å) and 5 Ga (1 at 3.10 and 4 at 3.63 to 3.78 Å)", "Ga": "1 P at 2.36 Å, 1 Ga at 2.68 Å (P–Ga–Ga 106°) and 5 La (1 at 3.10 and 4 at 3.63 to 3.78 Å) [3 more Ga at 3.13 to 3.54 Å]", "P": "1 Ga at 2.36 Å and 5 La (1 at 2.95, 3 at 2.98 and 1 at 3.00 Å) [PGaLa₅ octahedron, angles 84 to 94°]"}, "lowest_mixture_of_other_formulas": [{"formula": "LaP", "space_group": "Fm-3m", "share_of_atoms": 0.571, "formation_energy_eV_per_atom": -1.819, "structure_is_from": "the Materials Project"}, {"formula": "LaGa6", "space_group": "C2/m", "share_of_atoms": 0.333, "formation_energy_eV_per_atom": -0.427, "structure_is_from": "our own calculations"}, {"formula": "GaP", "space_group": "F-43m", "share_of_atoms": 0.095, "formation_energy_eV_per_atom": -0.515, "structure_is_from": "the Materials Project"}], "energy_above_that_mixture_meV_per_atom": 92}, "structure": {"cell": {"a": 5.973, "b": 5.957, "c": 8.38, "beta": 94.31}, "sites": [["La", "4i", 0.2296, 0, 0.3135], ["Ga", "4i", 0.2818, 0, 0.9485], ["P", "4i", 0.2696, 0, 0.6663]], "relaxed_in": "r²SCAN+rVV10", "before_relaxation": {"source": "a calculated one from the Alexandria database", "space_group": "C2/m", "cell": {"a": 5.983, "b": 5.967, "c": 8.458, "beta": 93.34}, "sites": [["La", "4i", 0.2344, 0, 0.3189], ["Ga", "4i", 0.2729, 0, 0.9504], ["P", "4i", 0.266, 0, 0.6667]]}}, "notes_on_the_results": {"notes": ["Through its 5 P, La shares edges with 8 La, and corners with 4 La (La–P–La 174°). That count leaves out Ga.", "The formation energy is relative to double hcp La, α-Ga and black P (measured enthalpies usually start from red P or else from white P, which lies higher).", "No lower state came from starting with parallel spins."], "on_the_method": {"known_error": "On compounds with a large volume per atom in our tests, it missed measured formation enthalpies by 0.06 eV per atom and volumes by 1.7% on average. Its competing phases and elements may have used any of our builds. Put on one zero, their energies agreed within 0.13 meV per atom in nine of ten, but about one magnetic run in fifty ended in another state."}}, "run_times": {"relaxation_and_ground_state": ["The learned potential PET-MAD, first guess at the structure, which DFT may not use (6 atoms): 11 s on 4 vCPUs (AMD EPYC).", "r²SCAN+rVV10 single point, 4 runs (6 atoms): from 9 s (64 k-points, spin-polarised) to 15 s (216 k-points, spin-polarised, light settings) on 4 vCPUs (AMD EPYC), summing to 48 s.", "r²SCAN+rVV10 single point (6 atoms, 648 k-points): 9 s on 16 vCPUs (AMD EPYC).", "r²SCAN+rVV10 relaxation (6 atoms, 300 k-points, 5 steps): 11 s on 16 vCPUs (AMD EPYC).", "r²SCAN+rVV10 single point with band energies (6 atoms, 384 k-points, bands at 430 k-points): 11 s on 16 vCPUs (AMD EPYC).", "Together these used 12 vCPU-minutes."]}}